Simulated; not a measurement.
{"series": "Nb adatoms on Si(111), with different endings", "what_changes": "the surface's ending", "about": "These values are gathered from the members' own records, and the series may have further members that aren't given here. A pair of members is compared in the methods that have both. The methods disagree on it if two put it in opposite orders, each by more than any stated margin, and it's otherwise too close to tell if one is within that margin. Signs are counted likewise. A percentage is null where the mean size is within the margin. Agreement between methods doesn't show that they're right.", "quantities": [{"quantity": "adsorption energy, in eV", "methods_and_checks": ["Plane-wave PAW in the DFT code. Sites and paths were searched on a learned potential that was corrected to each member's first method, and were converged in every semilocal one, while any hybrid's values are single points. An adsorption energy is from the clean slab and the free atom, and is negative where the atom binds. Against 26 measured adsorption energies of metal atoms, nearly all on metals, r²SCAN+rVV10's median error is 26% (0.53 eV; always guessing the measured median gives 15%), and it binds too strongly in 21. That misses our mark of 10%."], "members": [{"member": "Si(111), with one Cl on each top Si atom", "note": "Its own record lists a doubt, and the adatom is only metastable on the surface. A rearranged structure has an adsorption energy of -4.80 eV in r²SCAN+rVV10.", "r²SCAN+rVV10": -4.147, "rev-vdW-DF2": -4.636, "PBEsol": -5.425, "HSE06+D3(BJ)": -4.26}, {"member": "Si(111), with one F on each top Si atom", "note": "Its own record lists a doubt, and the adatom is only metastable on the surface. A rearranged structure has an adsorption energy of -4.75 eV in r²SCAN+rVV10.", "r²SCAN+rVV10": -3.229, "rev-vdW-DF2": -3.795, "PBEsol": -4.365, "HSE06+D3(BJ)": -3.16}, {"member": "Si(111), with one H on each top Si atom", "note": "Its own record lists a doubt, and the adatom is only metastable on the surface. A rearranged structure has an adsorption energy of -4.12 eV in r²SCAN+rVV10. Its lowest site has opened a bond of the surface's caps.", "r²SCAN+rVV10": -3.389, "rev-vdW-DF2": -3.907, "PBEsol": -4.702, "HSE06+D3(BJ)": -3.497}], "agreement": {"margin": 0.02, "all methods": {"on_each_member's_sign": {"agree": 3, "disagree": 0}, "on_each_pair's_order": {"agree": 3, "disagree": 0}}, "rev-vdW-DF2 against r²SCAN+rVV10": {"on_each_member's_sign": {"agree": 3, "disagree": 0}, "on_each_pair's_order": {"agree": 3, "disagree": 0}, "mean_difference": -0.524, "mean_absolute_difference_as_percent_of_the_mean_size": 14.6, "mean_absolute_difference_in_changes_between_members_as_percent_of_their_mean_size": 8.4}, "PBEsol against r²SCAN+rVV10": {"on_each_member's_sign": {"agree": 3, "disagree": 0}, "on_each_pair's_order": {"agree": 3, "disagree": 0}, "mean_difference": -1.24, "mean_absolute_difference_as_percent_of_the_mean_size": 34.6, "mean_absolute_difference_in_changes_between_members_as_percent_of_their_mean_size": 19.3}, "HSE06+D3(BJ) against r²SCAN+rVV10": {"on_each_member's_sign": {"agree": 3, "disagree": 0}, "on_each_pair's_order": {"agree": 3, "disagree": 0}, "mean_difference": -0.0507, "mean_absolute_difference_as_percent_of_the_mean_size": 2.7, "mean_absolute_difference_in_changes_between_members_as_percent_of_their_mean_size": 19.8}}}]}